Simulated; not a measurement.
{"formula": "ZnNi9O10", "space_group": "P-1", "property": "electronic permittivity and Born charges", "method": {"name": "HSE06 perturbation theory, with the ions held, on the structure from r²SCAN+U (U = 2.4 eV on Ni), in its magnetic order", "program": "dft", "known_error": "In our tests of HSE06 on 15 magnetic insulators, beside four in which it gave no value or didn't finish, the electronic permittivity was typically 6% from the measured one, and no crystal's mean error was much over 10%, except in two compounds of Eu, whose values were 20 and 51% too high."}, "notes": ["The indices and the reflectance, at normal incidence, hold well below the gap and above the vibrations, and the polarisability is by Clausius and Mossotti's relation. A single permittivity is a mean over directions, and the single index and the reflectance follow from the mean electronic permittivity. The principal indices are listed lowest first, and the birefringence is their spread.", "Tensors have x along a and y in the plane of a and b, and a Born tensor is that of the atom at its site's listed position, with a row for each direction of the field. An element's sites are numbered in the structure's order.", "The structure's stability wasn't tested in HSE06.", "The remaining notes are on the crystal's structure and ground state.", "In our tests on oxides of divalent Mn or Ni, the gap in r²SCAN with a U was mostly too narrow, by up to 1.8 eV.", "r²SCAN+U can choose the wrong magnetic order, or give one to a crystal that really has none."], "structure": {"cell": {"a": 5.137, "b": 5.924, "c": 6.625, "alpha": 102.82, "beta": 97.42, "gamma": 106.81}, "sites": [["Zn", "1a", 0, 0, 0], ["Ni", "1c", 0, 0.5, 0], ["Ni", "2i", 0.2002, 0.4004, 0.4005], ["Ni", "2i", 0.2008, 0.8998, 0.3998], ["Ni", "2i", 0.3988, 0.3, 0.7992], ["Ni", "2i", 0.3998, 0.7996, 0.7998], ["O", "2i", 0.0995, 0.4504, 0.7002], ["O", "2i", 0.1006, 0.9493, 0.6976], ["O", "2i", 0.3017, 0.3524, 0.101], ["O", "2i", 0.3025, 0.849, 0.1009], ["O", "2i", 0.5002, 0.7497, 0.5009]], "relaxed_in": "r²SCAN+U (U = 2.4 eV on Ni)", "starting_structure": "a calculated one from the Materials Project"}, "values": {"electronic_permittivity": 5.01, "refractive_index": 2.24, "principal_refractive_indices": [2.237, 2.238, 2.242], "birefringence": 0.005, "reflectance_below_the_gap": 0.146, "electronic_polarisability_Å3_per_formula_unit": 25.2, "electronic_permittivity_tensor": [[5.01, 0, 0], [0, 5.02, -0.01], [0, -0.01, 5.01]], "born_charges_e": [{"site": "Zn", "mean": 2.49, "tensor": [[2.49, 0, 0.01], [0, 2.49, 0], [0, 0, 2.5]]}, {"site": "Ni1", "mean": 2.19, "tensor": [[2.2, 0.03, 0.02], [0.03, 2.16, -0.02], [0.01, -0.02, 2.22]]}, {"site": "Ni2", "mean": 2.19, "tensor": [[2.18, 0, 0], [0, 2.22, -0.04], [0, -0.04, 2.17]]}, {"site": "Ni3", "mean": 2.19, "tensor": [[2.19, 0, -0.02], [0, 2.22, -0.01], [-0.01, -0.01, 2.16]]}, {"site": "Ni4", "mean": 2.19, "tensor": [[2.16, -0.01, 0.01], [-0.01, 2.2, -0.01], [0.01, -0.01, 2.2]]}, {"site": "Ni5", "mean": 2.19, "tensor": [[2.14, 0, 0], [0, 2.23, -0.03], [0, -0.03, 2.19]]}, {"site": "O1", "mean": -2.2, "tensor": [[-2.18, -0.02, 0], [0, -2.23, 0.03], [0.01, 0.03, -2.19]]}, {"site": "O2", "mean": -2.23, "tensor": [[-2.24, 0.03, -0.03], [0.01, -2.29, 0], [-0.02, 0, -2.17]]}, {"site": "O3", "mean": -2.24, "tensor": [[-2.23, 0.03, -0.01], [0.04, -2.19, 0.04], [0, 0.04, -2.28]]}, {"site": "O4", "mean": -2.23, "tensor": [[-2.19, -0.04, 0.02], [-0.05, -2.26, 0], [0.02, 0, -2.25]]}, {"site": "O5", "mean": -2.2, "tensor": [[-2.18, 0, 0.02], [0, -2.23, 0.03], [-0.01, 0.02, -2.19]]}]}, "ground_state": {"method": "r²SCAN+U", "program": "dft", "energy_above_hull_meV_per_atom": 13, "magnetic_order": "ferrimagnetic"}, "run_times": {"this_property": ["HSE06 single point (20 atoms, 18 k-points, spin-polarised): 53 s on 16 vCPUs (Intel Xeon).", "HSE06 DFPT permittivity and Born charges with their ground state (20 atoms, 18 k-points, further k-points of its own for the field's response, spin-polarised): 9.0 min on 16 vCPUs (Intel Xeon).", "Together these used 2.6 vCPU-hours."]}}